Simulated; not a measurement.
{"subject": "A step of wet etching: the Si–N bond of SiF₃–NHCH₃, attacked in water by HF with H₃O⁺, with 3 further water molecules", "context": "The cluster is a free molecule that stands for one site of SiCN, with no lattice to hold it. The etchant is met in acidified HF. Clusters and etchants are crossed systematically, so this needn't be a workable etch, and one step's rate isn't a film's etch rate.", "cluster_smiles": "C[NH:2][Si:1](F)(F)F", "etchant_smiles": "[FH:3].[OH3+]", "numbered_atoms": "1 is the centre, 2 leaves it, and 3 or an atom like it attacks. Protons on N, O, S and halogens are free to move, so the names are of the starting forms.", "total_charge": 1, "method": {"search": "A learned potential (OrbMol-v2), with a correction for the solvent that we fitted to DFT, searched at random for the complexes, intermediates and saddles, with protons passing directly or by way of the other molecules. It kept only paths on which the named etchant breaks the named bond, though a water may bind the centre too, and which leave the cluster's other bonds whole. So an attack by another of the molecules, on another bond or on a capping group may be faster. Most of that search ran on a quicker network that we taught to copy the potential, which then refined the lowest. All structures are closed shells, so no path by way of radicals, or of the solid's own electrons and holes, was searched.", "structures_and_vibrations": "B3LYP-D4 in PySCF, in a C-PCM continuum of water with SMD's radii (but at least 2 Å for metals), then converged the lowest candidates, followed each saddle downhill to both its ends by relaxations in short steps, and gave the vibrations, by differences of its forces. Its basis is def2-SVP on H to F, and def2-TZVP on heavier atoms without the main groups' f functions, with diffuse functions on N, chalcogens and halogens. Every structure, vibration and energy here is from DFT or beyond. ", "energies": "Final energies are single points by PySCF, in the def2-TZVPD basis with density fitting, in SMD's continuum of water at 25 °C, with SMD18's radii for Br and I and at least 2 Å for each metal. Elements past Kr have def2's scalar-relativistic core potentials, and there is no other relativity, no spin–orbit coupling and no counterpoise correction. The second continuum is C-PCM, with 1.2 times the van der Waals radii (1.32 Å for H, and at least 2.4 Å for metals) and no surface tensions. The values in a vacuum are on the same structures. There most ions with two or more negative charges don't bind their last electrons, which only the basis holds in. CCSD(T) is a composite estimate of its basis limit in a vacuum, with ωB97M-V's solvation energy added: Hartree–Fock in quadruple zeta, MP2's correlation extrapolated from triple and quadruple zeta (both by PySCF), and Psi4's DLPNO-CCSD(T) less its local MP2 in triple zeta, with its normal cut-offs, but for a tight one on pairs and looser ones on triples. The bases are jun-cc-pV(n+d)Z for H, B to F and Al to Cl, cc-pwCVnZ for the d block, and aug-cc-pwCVnZ less its highest diffuse shell for the heavier p block, with core potentials from Cu on. The d block's outer cores and the heavier p block's d shells are correlated, and other cores are frozen. On 14 small reactions of ours, the local approximation was 0.014 eV (0.6% of their mean size) from canonical CCSD(T) on average, and at most 0.04 eV (3%), and bound every complex a little too weakly.", "charges_and_bond_orders": "Charges, Wiberg's bond orders (both in intrinsic atomic orbitals) and frontier levels are ωB97M-V's in SMD. Atoms are numbered by their lines in that point's own structure, and angles are in degrees.", "free_energies": "A free energy adds to each method's energy the zero-point and thermal terms of a rigid rotor and harmonic oscillator, with Grimme's free-rotor entropy for soft modes, at 1 mol/L. Each state is the lowest arrangement that was found for it, with no symmetry number or entropy of conformers, so values are for one bond. Changes of conformer and of hydrogen bonds, the moves of protons away from an intermediate's centre or within the reactants' and products' complexes, and a metal's uptake of water are all taken to be fast.", "barriers_and_rates": "The barrier is the largest rise in free energy along the path, from the separate reactants, their complex, or any intermediate that is reached before that rise's top. B3LYP-D4, with estimated thermal terms, judges which minima off the path are so reached. But where such a minimum seemed deep enough to raise the barrier, and its way in lay within about 30 kJ/mol of that top, ωB97M-V at 25 °C settles it for all methods. Every method's barrier is along the path that is lowest by ωB97M-V, which needn't be its own lowest. Rates are Eyring's, with no tunnelling or recrossing. The continuum is that of pure water at 25 °C at every temperature, which is a rough stand-in for a hot or concentrated bath, and its own entropy is counted in the energy. Bringing molecules together costs a gas's entropy here, so a barrier from the separate reactants probably grows too fast with temperature, by roughly 15 kJ/mol in 100 K, and these rates give no reliable activation energy."}, "known_errors": "These calculations missed their check against measurements, in every method. On 31 measured rates of molecules in water, ωB97M-V's barriers are 13 kJ/mol (17%) off on average, which is over a hundredfold in rate. It orders 49 of 53 clearly different pairs of molecules' rates rightly, but its differences are about as far off as the measured ones are large. Against 19 etch rates of Si, Ge and their compounds, each taken as one site's barrier, it's 27 kJ/mol (30%) off, and orders only 16 of 21 clear pairs rightly, so it doesn't predict selectivities. Its 22 activation energies are 30 kJ/mol (51%) too low on average. No molecule tested an oxidation, fluoride's attack on Si, or any bond of Si or Ge but Si–O, and nothing tested HfO₂, ZrO₂, a low-k film or any III–V compound but AlN. For Si–N bonds, ωB97M-V's barriers are 38 kJ/mol (40%) too low on average against six etch rates of silicon nitride, and they wrongly make it faster than silica in dilute HF. In our own tests, three new searches in place of the one, with an earlier and less thorough way of following them up, moved 102 barriers by 4 kJ/mol (6%) on average, 13 of them by over 10, and by at most 26. Converging and vibrating the structures again in a triple-zeta basis on every atom moved 21 smaller cases' barriers by 1.2 kJ/mol (1.4%) on average, and by at most 4. The forces leave out the grid's response. Adding it, on a finer grid, moved 34 structures' free energies by 0.3 kJ/mol on average (0.4% of a typical barrier), and by at most 3.", "separate_reactants": {"about": "The zero of every level is the cluster alone at 1 mol/L, and the etchant together with its waters at 1 mol/L, each in the continuum. That leaves out the coming together of HF and H₃O⁺ from a dilute bath, whose free energy is +21 kJ/mol by ωB97M-V at 1 mol/L, from three waters round each.", "cluster": {"centre": "Si3", "centre's_charge": 2.08, "centre's_neighbours": [{"atoms": "Si3–N2", "group": "NH(C), which leaves", "length_ang": 1.656, "bond_order": 0.89, "charge": -0.91, "hydrogen_bonds_accepted": 0}, {"atoms": "Si3–F4", "group": "F", "length_ang": 1.6, "bond_order": 0.64, "charge": -0.58, "hydrogen_bonds_accepted": 0, "angle_from_the_leaving_atom": 117}, {"atoms": "Si3–F5", "group": "F", "length_ang": 1.595, "bond_order": 0.65, "charge": -0.58, "hydrogen_bonds_accepted": 0, "angle_from_the_leaving_atom": 113}, {"atoms": "Si3–F6", "group": "F", "length_ang": 1.592, "bond_order": 0.65, "charge": -0.57, "hydrogen_bonds_accepted": 0, "angle_from_the_leaving_atom": 111}], "highest_filled_eV": -9.917, "lowest_empty_eV": 0.813}, "etchant_with_its_waters": {"molecules": "HF + H₃O⁺ + 3 H₂O", "highest_filled_eV": -12.274, "imaginary_modes_counted_as_real_per_cm": ["30i"]}}, "mechanism": "associative: the centre takes a new group, and the bond breaks afterwards", "lowest_path_found": [{"point": "the reactants' complex", "molecules": "SiCH₄NF₃ + HF + H₃O⁺ + 3 H₂O", "free_energy_at_25_C_kJ_per_mol": {"ωB97M-V": 32.1, "PBE0-D3(BJ)": 35.2, "r²SCAN-D4": 31.5, "LC-ωPBE-D3(BJ)": 38.9, "CCSD(T)": 31.8, "ωB97M-V in C-PCM": 38.1}, "energy_without_thermal_terms_by_ωB97M-V_kJ_per_mol": -31.7, "centre": "Si3", "centre's_charge": 2.08, "centre's_neighbours": [{"atoms": "Si3–N2", "group": "NH(C), which leaves", "length_ang": 1.697, "bond_order": 0.79, "charge": -0.87, "hydrogen_bonds_accepted": 1}, {"atoms": "Si3–F4", "group": "F", "length_ang": 1.588, "bond_order": 0.66, "charge": -0.56, "hydrogen_bonds_accepted": 0, "angle_from_the_leaving_atom": 114}, {"atoms": "Si3–F5", "group": "F", "length_ang": 1.589, "bond_order": 0.66, "charge": -0.56, "hydrogen_bonds_accepted": 0, "angle_from_the_leaving_atom": 117}, {"atoms": "Si3–F6", "group": "F", "length_ang": 1.594, "bond_order": 0.65, "charge": -0.57, "hydrogen_bonds_accepted": 0, "angle_from_the_leaving_atom": 108}]}, {"point": "held point 1", "what": "No lower saddle was found for this part, in which Si3–O10 forms. In its place this is the structure relaxed with Si3–O10 held apart, from which DFT falls to the bonded side when it's let go.", "force_left_on_that_bond_eV_per_ang": 0.07, "free_energy_at_25_C_kJ_per_mol": {"ωB97M-V": 32.1, "PBE0-D3(BJ)": 34.6, "r²SCAN-D4": 33.3, "LC-ωPBE-D3(BJ)": 35.9, "CCSD(T)": 27.3, "ωB97M-V in C-PCM": 25.8}, "energy_without_thermal_terms_by_ωB97M-V_kJ_per_mol": -22.5, "note": "By ωB97M-V, with the thermal terms, it lies under a neighbouring minimum, and so is no barrier from that side.", "centre": "Si3", "centre's_charge": 2.14, "centre's_neighbours": [{"atoms": "Si3–N2", "group": "NH₂(C), which leaves", "length_ang": 1.762, "bond_order": 0.65, "charge": -0.71, "hydrogen_bonds_accepted": 0}, {"atoms": "Si3–F4", "group": "F", "length_ang": 1.574, "bond_order": 0.69, "charge": -0.55, "hydrogen_bonds_accepted": 0, "angle_from_the_leaving_atom": 109}, {"atoms": "Si3–F5", "group": "F", "length_ang": 1.571, "bond_order": 0.69, "charge": -0.55, "hydrogen_bonds_accepted": 0, "angle_from_the_leaving_atom": 110}, {"atoms": "Si3–F6", "group": "F", "length_ang": 1.572, "bond_order": 0.69, "charge": -0.55, "hydrogen_bonds_accepted": 0, "angle_from_the_leaving_atom": 110}, {"atoms": "Si3–O10", "group": "OH₂", "length_ang": 3.368, "bond_order": 0, "charge": -0.7, "hydrogen_bonds_accepted": 1, "angle_from_the_leaving_atom": 74}]}, {"point": "intermediate 1", "what": "an adduct", "molecules": "SiCH₇NOF₃⁺ + HF + 3 H₂O", "free_energy_at_25_C_kJ_per_mol": {"ωB97M-V": -33.1, "PBE0-D3(BJ)": -25.2, "r²SCAN-D4": -31.7, "LC-ωPBE-D3(BJ)": -30.6, "CCSD(T)": -37.2, "ωB97M-V in C-PCM": -36.3}, "energy_without_thermal_terms_by_ωB97M-V_kJ_per_mol": -101.5, "centre": "Si3", "centre's_charge": 2.04, "centre's_neighbours": [{"atoms": "Si3–N2", "group": "NH₂(C), which leaves", "length_ang": 1.894, "bond_order": 0.5, "charge": -0.63, "hydrogen_bonds_accepted": 0}, {"atoms": "Si3–F4", "group": "F", "length_ang": 1.616, "bond_order": 0.61, "charge": -0.59, "hydrogen_bonds_accepted": 0, "angle_from_the_leaving_atom": 89}, {"atoms": "Si3–F5", "group": "F", "length_ang": 1.614, "bond_order": 0.61, "charge": -0.58, "hydrogen_bonds_accepted": 0, "angle_from_the_leaving_atom": 89}, {"atoms": "Si3–F6", "group": "F", "length_ang": 1.612, "bond_order": 0.62, "charge": -0.58, "hydrogen_bonds_accepted": 0, "angle_from_the_leaving_atom": 91}, {"atoms": "Si3–O9", "group": "OH₂", "length_ang": 1.782, "bond_order": 0.52, "charge": -0.71, "hydrogen_bonds_accepted": 0, "angle_from_the_leaving_atom": 178}]}, {"point": "held point 2", "what": "No lower saddle was found for this part, in which Si3–F7 forms and H16 moves from F7 to O8. In its place this is the structure relaxed with Si3–F7 held apart, from which DFT falls to the bonded side when it's let go.", "force_left_on_that_bond_eV_per_ang": 0.01, "free_energy_at_25_C_kJ_per_mol": {"ωB97M-V": -26.6, "PBE0-D3(BJ)": -17.1, "r²SCAN-D4": -24.3, "LC-ωPBE-D3(BJ)": -24.0, "CCSD(T)": -31.3, "ωB97M-V in C-PCM": -29.9}, "energy_without_thermal_terms_by_ωB97M-V_kJ_per_mol": -93.7, "centre": "Si3", "centre's_charge": 2.04, "centre's_neighbours": [{"atoms": "Si3–N2", "group": "NH₂(C), which leaves", "length_ang": 1.909, "bond_order": 0.49, "charge": -0.63, "hydrogen_bonds_accepted": 0}, {"atoms": "Si3–F4", "group": "F", "length_ang": 1.618, "bond_order": 0.61, "charge": -0.59, "hydrogen_bonds_accepted": 0, "angle_from_the_leaving_atom": 88}, {"atoms": "Si3–F5", "group": "F", "length_ang": 1.618, "bond_order": 0.61, "charge": -0.59, "hydrogen_bonds_accepted": 0, "angle_from_the_leaving_atom": 88}, {"atoms": "Si3–F6", "group": "F", "length_ang": 1.613, "bond_order": 0.61, "charge": -0.59, "hydrogen_bonds_accepted": 0, "angle_from_the_leaving_atom": 91}, {"atoms": "Si3–F7", "group": "FH", "length_ang": 3.28, "bond_order": 0, "charge": -0.58, "hydrogen_bonds_accepted": 0, "angle_from_the_leaving_atom": 97}, {"atoms": "Si3–O9", "group": "OH₂", "length_ang": 1.757, "bond_order": 0.54, "charge": -0.71, "hydrogen_bonds_accepted": 0, "angle_from_the_leaving_atom": 174}], "other_imaginary_modes_counted_as_real_per_cm": ["69i"]}, {"point": "intermediate 2", "what": "an adduct", "molecules": "SiCH₇NOF₄ + H₃O⁺ + 2 H₂O", "free_energy_at_25_C_kJ_per_mol": {"ωB97M-V": -77.4, "PBE0-D3(BJ)": -63.5, "r²SCAN-D4": -76.5, "LC-ωPBE-D3(BJ)": -73.1, "CCSD(T)": -75.1, "ωB97M-V in C-PCM": -69.1}, "energy_without_thermal_terms_by_ωB97M-V_kJ_per_mol": -161.0, "centre": "Si3", "centre's_charge": 1.98, "centre's_neighbours": [{"atoms": "Si3–N2", "group": "NH₂(C), which leaves", "length_ang": 1.938, "bond_order": 0.45, "charge": -0.62, "hydrogen_bonds_accepted": 0}, {"atoms": "Si3–F4", "group": "F", "length_ang": 1.667, "bond_order": 0.55, "charge": -0.63, "hydrogen_bonds_accepted": 0, "angle_from_the_leaving_atom": 90}, {"atoms": "Si3–F5", "group": "F", "length_ang": 1.668, "bond_order": 0.53, "charge": -0.63, "hydrogen_bonds_accepted": 0, "angle_from_the_leaving_atom": 91}, {"atoms": "Si3–F6", "group": "F", "length_ang": 1.676, "bond_order": 0.52, "charge": -0.64, "hydrogen_bonds_accepted": 0, "angle_from_the_leaving_atom": 87}, {"atoms": "Si3–F7", "group": "F", "length_ang": 1.698, "bond_order": 0.51, "charge": -0.59, "hydrogen_bonds_accepted": 1, "angle_from_the_leaving_atom": 176}, {"atoms": "Si3–O11", "group": "OH₂", "length_ang": 1.894, "bond_order": 0.39, "charge": -0.69, "hydrogen_bonds_accepted": 0, "angle_from_the_leaving_atom": 87}], "imaginary_modes_counted_as_real_per_cm": ["34i"]}, {"point": "saddle 1", "what": "Between the two ends of its descents, Si3–N2 breaks and H19 moves from O8 to N2.", "unstable_mode_per_cm": "172i", "that_mode_mostly_changes": ["N2–Si3", "N2–H19"], "free_energy_at_25_C_kJ_per_mol": {"ωB97M-V": -4.7, "PBE0-D3(BJ)": 11.5, "r²SCAN-D4": -2.3, "LC-ωPBE-D3(BJ)": 6.2, "CCSD(T)": -1.1, "ωB97M-V in C-PCM": 8.8}, "energy_without_thermal_terms_by_ωB97M-V_kJ_per_mol": -81.9, "centre": "Si3", "centre's_charge": 2.05, "centre's_neighbours": [{"atoms": "Si3–N2", "group": "NH₂(C), which leaves", "length_ang": 2.735, "bond_order": 0.12, "charge": -0.68, "hydrogen_bonds_accepted": 1}, {"atoms": "Si3–F4", "group": "F", "length_ang": 1.62, "bond_order": 0.6, "charge": -0.6, "hydrogen_bonds_accepted": 0, "angle_from_the_leaving_atom": 175}, {"atoms": "Si3–F5", "group": "F", "length_ang": 1.644, "bond_order": 0.57, "charge": -0.61, "hydrogen_bonds_accepted": 0, "angle_from_the_leaving_atom": 75}, {"atoms": "Si3–F6", "group": "F", "length_ang": 1.64, "bond_order": 0.57, "charge": -0.61, "hydrogen_bonds_accepted": 0, "angle_from_the_leaving_atom": 85}, {"atoms": "Si3–F7", "group": "F", "length_ang": 1.644, "bond_order": 0.58, "charge": -0.61, "hydrogen_bonds_accepted": 0, "angle_from_the_leaving_atom": 79}, {"atoms": "Si3–O10", "group": "OH₂", "length_ang": 1.818, "bond_order": 0.46, "charge": -0.68, "hydrogen_bonds_accepted": 0, "angle_from_the_leaving_atom": 83}], "other_changing_bonds": [{"atoms": "N2–H19", "length_ang": 1.858, "bond_order": 0.09}]}, {"point": "the products' complex", "molecules": "SiHOF₄⁻ + CH₆N⁺ + H₃O⁺ + 2 H₂O", "free_energy_at_25_C_kJ_per_mol": {"ωB97M-V": -114.0, "PBE0-D3(BJ)": -105.7, "r²SCAN-D4": -113.7, "LC-ωPBE-D3(BJ)": -109.8, "CCSD(T)": -115.5, "ωB97M-V in C-PCM": -110.6}, "energy_without_thermal_terms_by_ωB97M-V_kJ_per_mol": -193.0, "centre": "Si3", "centre's_charge": 2.06, "centre's_neighbours": [{"atoms": "Si3–N2", "group": "NH₃(C), which leaves", "length_ang": 3.952, "bond_order": 0, "charge": -0.46, "hydrogen_bonds_accepted": 0}, {"atoms": "Si3–F4", "group": "F", "length_ang": 1.629, "bond_order": 0.6, "charge": -0.6, "hydrogen_bonds_accepted": 0}, {"atoms": "Si3–F5", "group": "F", "length_ang": 1.628, "bond_order": 0.61, "charge": -0.6, "hydrogen_bonds_accepted": 0}, {"atoms": "Si3–F6", "group": "F", "length_ang": 1.679, "bond_order": 0.54, "charge": -0.64, "hydrogen_bonds_accepted": 0}, {"atoms": "Si3–F7", "group": "F", "length_ang": 1.719, "bond_order": 0.48, "charge": -0.6, "hydrogen_bonds_accepted": 2}, {"atoms": "Si3–O10", "group": "OH", "length_ang": 1.672, "bond_order": 0.68, "charge": -0.86, "hydrogen_bonds_accepted": 1}]}], "barrier": {"at_25_C_kJ_per_mol": {"ωB97M-V": 72.6, "PBE0-D3(BJ)": 75.1, "r²SCAN-D4": 74.2, "LC-ωPBE-D3(BJ)": 79.3, "CCSD(T)": 74.9, "ωB97M-V in C-PCM": 77.9}, "range_over_the_methods_kJ_per_mol": 6.7, "that_range_as_percent_of_ωB97M-V's_barrier": 9, "by_ωB97M-V_it_runs": "from intermediate 2 to saddle 1", "its_parts_by_ωB97M-V_kJ_per_mol": {"energy_in_a_vacuum": 112.4, "the_continuum": -33.3, "zero_point_energy": -3.5, "thermal_enthalpy": 1.3, "minus_T_times_entropy": -4.2}, "the_same_rise_by_the_structures'_B3LYP-D4_kJ_per_mol": 79.2}, "rates": [{"celsius": 25, "barrier_by_ωB97M-V_kJ_per_mol": 72.6, "log10_of_the_rate_per_second_with_1_mol_per_L_of_etchant_with_its_parts_together": {"ωB97M-V": 0.1, "PBE0-D3(BJ)": -0.4, "r²SCAN-D4": -0.2, "LC-ωPBE-D3(BJ)": -1.1, "CCSD(T)": -0.3, "ωB97M-V in C-PCM": -0.9}}, {"celsius": 80, "barrier_by_ωB97M-V_kJ_per_mol": 72.0, "log10_of_the_rate_per_second_with_1_mol_per_L_of_etchant_with_its_parts_together": {"ωB97M-V": 2.2, "PBE0-D3(BJ)": 1.6, "r²SCAN-D4": 2.0, "LC-ωPBE-D3(BJ)": 1.2, "CCSD(T)": 1.6, "ωB97M-V in C-PCM": 1.4}}], "another_path": {"mechanism": "associative: the centre takes a new group, and the bond breaks afterwards", "points": ["the reactants' complex", {"point": "saddle 2", "what": "Between the two ends of its descents, Si3–F7 forms.", "unstable_mode_per_cm": "46i", "that_mode_mostly_changes": ["Si3–F7"], "free_energy_at_25_C_kJ_per_mol": {"ωB97M-V": 32.5, "PBE0-D3(BJ)": 32.9, "r²SCAN-D4": 29.4, "LC-ωPBE-D3(BJ)": 36.4, "CCSD(T)": 29.6, "ωB97M-V in C-PCM": 28.1}, "energy_without_thermal_terms_by_ωB97M-V_kJ_per_mol": -30.6, "centre": "Si3", "centre's_charge": 2.14, "centre's_neighbours": [{"atoms": "Si3–N2", "group": "NH₂(C), which leaves", "length_ang": 1.759, "bond_order": 0.64, "charge": -0.71, "hydrogen_bonds_accepted": 0}, {"atoms": "Si3–F4", "group": "F", "length_ang": 1.573, "bond_order": 0.69, "charge": -0.55, "hydrogen_bonds_accepted": 0, "angle_from_the_leaving_atom": 109}, {"atoms": "Si3–F5", "group": "F", "length_ang": 1.572, "bond_order": 0.7, "charge": -0.55, "hydrogen_bonds_accepted": 0, "angle_from_the_leaving_atom": 110}, {"atoms": "Si3–F6", "group": "F", "length_ang": 1.57, "bond_order": 0.69, "charge": -0.54, "hydrogen_bonds_accepted": 0, "angle_from_the_leaving_atom": 110}, {"atoms": "Si3–F7", "group": "FH", "length_ang": 3.138, "bond_order": 0, "charge": -0.62, "hydrogen_bonds_accepted": 1, "angle_from_the_leaving_atom": 58}]}, {"point": "intermediate 3", "what": "an adduct", "molecules": "SiCH₅NF₄ + H₃O⁺ + 3 H₂O", "free_energy_at_25_C_kJ_per_mol": {"ωB97M-V": -70.5, "PBE0-D3(BJ)": -63.4, "r²SCAN-D4": -70.1, "LC-ωPBE-D3(BJ)": -65.6, "CCSD(T)": -76.0, "ωB97M-V in C-PCM": -67.4}, "energy_without_thermal_terms_by_ωB97M-V_kJ_per_mol": -140.7, "centre": "Si3", "centre's_charge": 2.07, "centre's_neighbours": [{"atoms": "Si3–N2", "group": "NH₂(C), which leaves", "length_ang": 1.918, "bond_order": 0.48, "charge": -0.64, "hydrogen_bonds_accepted": 0}, {"atoms": "Si3–F4", "group": "F", "length_ang": 1.624, "bond_order": 0.6, "charge": -0.58, "hydrogen_bonds_accepted": 1, "angle_from_the_leaving_atom": 88}, {"atoms": "Si3–F5", "group": "F", "length_ang": 1.624, "bond_order": 0.6, "charge": -0.58, "hydrogen_bonds_accepted": 1, "angle_from_the_leaving_atom": 88}, {"atoms": "Si3–F6", "group": "F", "length_ang": 1.616, "bond_order": 0.62, "charge": -0.59, "hydrogen_bonds_accepted": 0, "angle_from_the_leaving_atom": 88}, {"atoms": "Si3–F7", "group": "F", "length_ang": 1.665, "bond_order": 0.56, "charge": -0.59, "hydrogen_bonds_accepted": 1, "angle_from_the_leaving_atom": 180}], "imaginary_modes_counted_as_real_per_cm": ["19i"]}, {"point": "saddle 3", "what": "Between the two ends of its descents, Si3–O10 forms.", "unstable_mode_per_cm": "60i", "that_mode_mostly_changes": ["Si3–O10"], "free_energy_at_25_C_kJ_per_mol": {"ωB97M-V": -57.0, "PBE0-D3(BJ)": -46.4, "r²SCAN-D4": -54.6, "LC-ωPBE-D3(BJ)": -51.0, "CCSD(T)": -58.8, "ωB97M-V in C-PCM": -53.3}, "energy_without_thermal_terms_by_ωB97M-V_kJ_per_mol": -129.7, "centre": "Si3", "centre's_charge": 2.05, "centre's_neighbours": [{"atoms": "Si3–N2", "group": "NH₂(C), which leaves", "length_ang": 1.923, "bond_order": 0.47, "charge": -0.63, "hydrogen_bonds_accepted": 0}, {"atoms": "Si3–F4", "group": "F", "length_ang": 1.653, "bond_order": 0.58, "charge": -0.61, "hydrogen_bonds_accepted": 0, "angle_from_the_leaving_atom": 173}, {"atoms": "Si3–F5", "group": "F", "length_ang": 1.636, "bond_order": 0.58, "charge": -0.58, "hydrogen_bonds_accepted": 1, "angle_from_the_leaving_atom": 88}, {"atoms": "Si3–F6", "group": "F", "length_ang": 1.631, "bond_order": 0.59, "charge": -0.6, "hydrogen_bonds_accepted": 0, "angle_from_the_leaving_atom": 86}, {"atoms": "Si3–F7", "group": "F", "length_ang": 1.62, "bond_order": 0.6, "charge": -0.6, "hydrogen_bonds_accepted": 0, "angle_from_the_leaving_atom": 91}, {"atoms": "Si3–O10", "group": "OH₂", "length_ang": 3.05, "bond_order": 0.04, "charge": -0.71, "hydrogen_bonds_accepted": 1, "angle_from_the_leaving_atom": 92}]}, "intermediate 2", "saddle 1", "the products' complex"], "barrier_at_25_C_kJ_per_mol": {"ωB97M-V": 72.6, "PBE0-D3(BJ)": 75.1, "r²SCAN-D4": 74.2, "LC-ωPBE-D3(BJ)": 79.3, "CCSD(T)": 74.9, "ωB97M-V in C-PCM": 77.9}}, "other_minima": [{"point": "intermediate 4", "what": "an adduct", "molecules": "SiCH₆NOF₄⁻ + 2 H₃O⁺ + H₂O", "free_energy_at_25_C_kJ_per_mol": {"ωB97M-V": -43.7, "PBE0-D3(BJ)": -32.4, "r²SCAN-D4": -46.5, "LC-ωPBE-D3(BJ)": -41.5, "CCSD(T)": -37.1, "ωB97M-V in C-PCM": -14.2}, "energy_without_thermal_terms_by_ωB97M-V_kJ_per_mol": -133.7, "centre": "Si3", "centre's_charge": 1.97, "centre's_neighbours": [{"atoms": "Si3–N2", "group": "NH₂(C), which leaves", "length_ang": 1.965, "bond_order": 0.43, "charge": -0.62, "hydrogen_bonds_accepted": 0}, {"atoms": "Si3–F4", "group": "F", "length_ang": 1.682, "bond_order": 0.53, "charge": -0.64, "hydrogen_bonds_accepted": 0, "angle_from_the_leaving_atom": 88}, {"atoms": "Si3–F5", "group": "F", "length_ang": 1.694, "bond_order": 0.51, "charge": -0.65, "hydrogen_bonds_accepted": 0, "angle_from_the_leaving_atom": 86}, {"atoms": "Si3–F6", "group": "F", "length_ang": 1.68, "bond_order": 0.52, "charge": -0.64, "hydrogen_bonds_accepted": 0, "angle_from_the_leaving_atom": 90}, {"atoms": "Si3–F7", "group": "F", "length_ang": 1.683, "bond_order": 0.54, "charge": -0.64, "hydrogen_bonds_accepted": 0, "angle_from_the_leaving_atom": 177}, {"atoms": "Si3–O11", "group": "OH", "length_ang": 1.845, "bond_order": 0.45, "charge": -0.77, "hydrogen_bonds_accepted": 2, "angle_from_the_leaving_atom": 89}]}], "net_reaction": {"about": "That bond's reaction with the neutral reagent, between separate molecules in the continuum with no explicit water, each at 1 mol/L but for water, which is pure. Against eight measured equilibria, ωB97M-V's net reactions are 28 kJ/mol (109%) too favourable for the four in which HF replaces a borate's OH, and 6 (47%) off on average for the rest. Against the NBS tables (Wagman et al., J. Phys. Chem. Ref. Data 11, Suppl. 2, 1982), ωB97M-V in SMD hydrates a lone HF 14 kJ/mol (43%) too weakly, and a water 4 kJ/mol (16%) too strongly, which by itself makes the side with HF too high.", "smiles": "CN[Si](F)(F)F + F >> CN + F[Si](F)(F)F", "free_energy_at_25_C_kJ_per_mol": {"ωB97M-V": -50.2, "PBE0-D3(BJ)": -47.2, "r²SCAN-D4": -56.9, "LC-ωPBE-D3(BJ)": -43.5, "CCSD(T)": -54.4, "ωB97M-V in C-PCM": -48.2}, "energy_without_thermal_terms_by_ωB97M-V_kJ_per_mol": -49.6}, "other_saddles_or_held_points": {"about": "These are the structures' own B3LYP-D4 energies, with no thermal terms, above the reactants' complex. None is on the paths above.", "list": [{"between": ["intermediate 4", "intermediate 2"], "is_a_saddle": true, "energy_kJ_per_mol": -69.4, "changing_bonds_ang": ["O–H 1.20", "O–H 1.22", "O–H 1.07", "O–H 1.42"]}, {"between": ["intermediate 3", "an adduct"], "is_a_saddle": true, "energy_kJ_per_mol": -13.6, "changing_bonds_ang": ["N–H 1.54", "O–H 1.18", "O–H 1.24", "O–H 1.07"]}, {"between": ["the products' complex", "intermediate 4"], "is_a_saddle": true, "energy_kJ_per_mol": -6.3, "changing_bonds_ang": ["N–Si 2.81", "N–H 2.07"]}, {"between": ["the products' complex", "intermediate 3"], "is_a_saddle": true, "energy_kJ_per_mol": -1.3, "changing_bonds_ang": ["N–Si 2.83", "N–H 2.10", "Si–O 3.17", "O–H 1.03", "O–H 1.53"]}, {"between": ["the reactants' complex", "an adduct"], "is_a_saddle": true, "energy_kJ_per_mol": 8.4, "changing_bonds_ang": ["Si–F 2.58", "F–H 1.24", "O–H 1.13"]}]}, "starts_in_the_search": 8111, "series": ["SiF₃ bound to N, in which what changes is the group that leaves", "SiF₃–NHCH₃ with each etchant"], "structures_ang": {"the separate cluster": ["C -0.523 1.224 -0.554", "N -0.213 -0.210 -0.536", "Si 0.523 -1.045 0.690", "F 2.079 -0.759 0.933", "F -0.122 -0.730 2.115", "F 0.427 -2.613 0.435", "H -1.557 1.390 -0.894", "H 0.160 1.780 -1.216", "H -0.431 1.644 0.458", "H -0.342 -0.680 -1.432"], "the reactants' complex": ["C 2.563 0.995 -0.835", "N 1.119 0.669 -0.960", "Si 0.491 0.005 -2.389", "F -0.697 -1.022 -2.151", "F 0.020 1.021 -3.518", "F 1.649 -0.855 -3.069", "F -1.591 1.457 -1.211", "O -0.543 0.808 2.734", "O 0.638 -0.904 1.170", "O -2.448 0.295 0.726", "O -1.439 -2.321 0.513", "H 2.776 1.250 0.211", "H 2.853 1.842 -1.476", "H 3.165 0.118 -1.107", "H 0.534 1.432 -0.609", "H -1.962 0.965 -0.394", "H 0.832 -0.353 0.323", "H -0.125 1.683 2.783", "H -0.708 0.544 3.655", "H 0.248 -0.249 1.843", "H -0.118 -1.540 0.929", "H -1.896 0.570 1.491", "H -2.247 -0.661 0.616", "H -1.397 -2.705 -0.378", "H -1.719 -3.042 1.101"], "held point 1": ["C -0.549 1.950 -2.220", "N -0.356 0.796 -1.269", "Si -1.705 -0.324 -1.087", "F -2.674 -0.156 -2.315", "F -1.180 -1.805 -1.062", "F -2.495 0.003 0.233", "F 2.264 -1.779 0.404", "O -0.382 -2.017 3.857", "O 1.898 -0.510 -1.969", "O 0.352 -0.890 1.519", "O 0.386 1.841 1.213", "H 0.358 2.563 -2.178", "H -0.695 1.562 -3.234", "H -1.417 2.543 -1.908", "H -0.094 1.198 -0.327", "H 2.112 -1.042 -1.170", "H 0.207 -2.731 4.149", "H 0.104 -1.303 2.389", "H -1.255 -2.437 3.783", "H 1.762 -1.155 -2.680", "H 0.527 0.254 -1.571", "H 1.441 -1.400 0.923", "H 0.435 0.080 1.654", "H 1.215 2.347 1.207", "H -0.262 2.410 1.658"], "intermediate 1": ["C -2.017 -1.610 -2.158", "N -0.643 -1.447 -1.605", "Si -0.460 -0.646 0.102", "F 1.139 -0.855 0.003", "F -1.135 0.700 -0.477", "F -1.316 -1.831 0.783", "F 0.972 0.644 -2.821", "O 1.619 2.467 -1.334", "O -0.324 0.157 1.687", "O 0.441 -1.148 3.736", "O 0.898 2.422 1.374", "H -2.492 -0.625 -2.237", "H -2.604 -2.251 -1.489", "H -1.957 -2.071 -3.152", "H -0.085 -0.868 -2.253", "H 1.235 1.377 -2.181", "H 2.581 2.591 -1.342", "H -0.181 -2.364 -1.597", "H 1.365 2.414 -0.382", "H -0.009 -0.382 2.507", "H 0.144 1.058 1.670", "H -0.295 -1.627 4.150", "H 1.096 -1.832 3.516", "H 1.687 2.530 1.931", "H 0.342 3.196 1.567"], "held point 2": ["C -0.877 -1.715 -2.740", "N -1.662 -1.686 -1.471", "Si -0.877 -0.804 0.029", "F 0.241 -1.973 0.070", "F -1.016 0.591 -0.778", "F -2.160 -1.155 0.941", "F 1.879 0.168 -1.461", "O 1.556 2.550 -0.925", "O -0.005 0.050 1.294", "O 1.051 -1.158 3.258", "O 0.095 2.623 1.442", "H 0.077 -2.223 -2.559", "H -0.692 -0.686 -3.071", "H -1.445 -2.255 -3.508", "H -1.881 -2.653 -1.201", "H 1.758 1.128 -1.233", "H 2.397 3.020 -0.809", "H -2.575 -1.256 -1.664", "H 1.070 2.658 -0.074", "H 0.432 -0.422 2.100", "H -0.012 1.061 1.394", "H 2.021 -1.166 3.210", "H 0.843 -0.742 4.112", "H -0.761 3.082 1.411", "H 0.545 2.962 2.233"], "intermediate 2": ["C 0.851 2.955 0.586", "N 0.743 1.926 1.651", "Si -0.436 0.406 1.424", "F -1.736 1.356 1.857", "F -0.588 0.726 -0.206", "F -0.047 -0.003 3.002", "F -1.388 -0.993 1.274", "O -2.587 -1.830 -0.953", "O 1.447 -1.361 -1.575", "O -0.841 -1.982 -2.676", "O 1.098 -0.593 0.938", "H -0.147 3.346 0.357", "H 1.279 2.502 -0.315", "H 1.497 3.775 0.929", "H 0.444 2.388 2.517", "H -2.177 -1.486 -0.123", "H 1.683 1.575 1.861", "H -3.262 -1.180 -1.205", "H -1.621 -1.917 -1.914", "H 2.075 -2.103 -1.624", "H 1.872 -0.635 -2.065", "H 0.058 -1.758 -2.261", "H -0.794 -2.898 -3.004", "H 1.363 -1.313 1.534", "H 1.212 -0.900 -0.011"], "saddle 1": ["C 1.257 -1.175 1.076", "N 0.459 -0.050 1.599", "Si 0.834 2.371 0.384", "F 1.186 3.803 -0.288", "F 2.335 1.900 0.859", "F -0.749 2.243 -0.026", "F 0.447 2.830 1.914", "O -1.745 -0.348 -0.122", "O -0.746 0.226 -2.477", "O 1.145 1.346 -1.085", "O -2.002 -2.806 0.395", "H 0.661 -1.744 0.349", "H 1.592 -1.863 1.870", "H 2.143 -0.785 0.557", "H -0.308 -0.416 2.173", "H -1.848 -1.370 0.059", "H -2.722 -3.232 -0.100", "H 1.022 0.476 2.270", "H -0.996 -0.005 0.445", "H -1.460 -0.206 -1.078", "H -1.258 0.825 -3.047", "H -0.454 -0.506 -3.047", "H 0.425 0.934 -1.668", "H -1.201 -3.305 0.163", "H 1.981 0.859 -1.176"], "the products' complex": ["C 1.118 2.267 -0.534", "N -0.151 1.601 -0.927", "Si 0.149 -0.135 2.611", "F 0.407 1.456 2.846", "F -1.009 -0.849 3.505", "F 1.315 -0.519 3.755", "F -1.046 0.272 1.444", "O 0.522 -0.526 -2.764", "O -0.071 -2.027 -0.714", "O 0.958 -0.975 1.412", "O -2.496 -1.467 -0.156", "H 1.807 1.505 -0.152", "H 1.549 2.756 -1.416", "H 0.907 3.008 0.245", "H -0.831 2.274 -1.298", "H 1.449 -0.554 -3.055", "H -1.080 -1.884 -0.552", "H -0.590 1.126 -0.119", "H 1.780 -1.404 1.695", "H 0.017 0.883 -1.660", "H 0.187 -1.486 -1.532", "H -2.272 -0.832 0.554", "H 0.386 -1.610 0.095", "H -2.999 -2.176 0.277", "H -0.006 -0.706 -3.559"], "saddle 2": ["C -2.358 1.344 -0.700", "N -1.388 0.462 0.038", "Si -2.058 -0.834 1.020", "F -3.018 -1.703 0.126", "F -2.879 -0.230 2.216", "F -0.894 -1.742 1.556", "F 0.083 1.155 2.161", "O 1.901 -2.038 0.285", "O 2.153 0.504 1.257", "O 2.054 1.622 -1.157", "O 0.489 -0.622 -1.598", "H -3.037 1.820 0.018", "H -2.923 0.735 -1.416", "H -1.777 2.106 -1.230", "H -0.687 0.045 -0.656", "H -0.801 1.027 0.701", "H 1.393 -2.679 0.808", "H 1.087 0.836 1.754", "H 2.727 -2.492 0.054", "H 2.098 -0.456 1.012", "H 2.210 0.982 0.376", "H 1.541 0.877 -1.542", "H 2.886 1.647 -1.655", "H 0.209 -1.106 -2.391", "H 0.991 -1.261 -1.036"], "intermediate 3": ["C -0.257 1.812 1.825", "N 0.534 0.721 2.464", "Si 0.963 -0.820 1.404", "F 1.754 0.160 0.379", "F -0.630 -1.094 1.246", "F 1.747 -1.416 2.685", "F 1.326 -2.155 0.478", "O 0.787 1.671 -1.894", "O -0.861 -0.228 -2.446", "O 0.341 -2.474 -2.122", "O -2.637 -0.100 -0.587", "H 0.300 2.206 0.968", "H -0.427 2.613 2.555", "H -1.220 1.410 1.489", "H 1.409 1.121 2.825", "H 0.773 -2.458 -1.245", "H 1.447 1.822 -2.590", "H 0.034 0.404 3.304", "H 1.294 1.350 -1.127", "H -1.591 -0.187 -1.729", "H -0.197 0.527 -2.254", "H -0.365 -1.120 -2.334", "H 1.057 -2.620 -2.760", "H -3.397 -0.687 -0.732", "H -2.184 -0.456 0.197"], "saddle 3": ["C -0.157 1.024 -2.001", "N -0.965 0.041 -1.231", "Si -0.407 -1.799 -1.199", "F 0.068 -3.367 -0.977", "F 1.084 -1.271 -0.779", "F -1.836 -2.094 -0.471", "F -0.546 -1.904 -2.809", "O 0.701 0.647 2.174", "O 2.683 0.709 0.549", "O -0.070 -1.778 1.832", "O -1.284 1.923 1.110", "H -0.019 0.660 -3.027", "H -0.680 1.989 -2.021", "H 0.819 1.149 -1.520", "H -1.921 0.049 -1.605", "H 2.361 0.078 -0.120", "H -1.075 0.409 -0.273", "H 1.506 0.743 1.542", "H -0.058 1.207 1.793", "H 2.792 1.549 0.074", "H 0.397 -0.328 2.098", "H -0.857 -2.041 2.337", "H 0.607 -2.437 2.055", "H -2.050 2.028 1.697", "H -1.094 2.813 0.772"], "intermediate 4": ["C -1.660 1.446 -1.821", "N -0.549 1.980 -0.998", "Si -0.462 1.572 0.922", "F -1.778 2.599 1.127", "F 0.648 2.849 1.013", "F -1.445 0.229 0.694", "F -0.331 1.275 2.573", "O 1.135 -1.540 2.103", "O 0.794 -3.318 0.214", "O 0.987 -1.191 -1.297", "O 0.955 0.439 0.588", "H -2.616 1.733 -1.368", "H -1.601 1.851 -2.840", "H -1.598 0.352 -1.858", "H -0.571 3.003 -1.054", "H 0.980 -2.313 1.468", "H 0.339 1.721 -1.439", "H 0.427 -1.552 2.773", "H 0.883 -2.079 -0.822", "H -0.052 -3.798 0.201", "H 1.486 -3.995 0.114", "H 0.220 -1.074 -1.887", "H 1.808 0.902 0.610", "H 0.957 -0.441 -0.537", "H 1.045 -0.651 1.522"]}, "run_times": ["search by a learned potential (OrbMol-v2) plus a model of solvation (25 atoms): 940 s on 32 vCPUs (AMD EPYC).", "convergence of saddles, with the descents to their ends, by B3LYP-D4 in C-PCM water, in PySCF, 10 runs (25 atoms): 261 to 614 s each on 8 vCPUs (AMD EPYC, Intel Xeon).", "relaxation of the lowest candidates by B3LYP-D4 in C-PCM water, in PySCF, 8 runs (25 atoms): 149 to 647 s each on 8 vCPUs (AMD EPYC, Intel Xeon).", "vibrations by B3LYP-D4 in C-PCM water, in PySCF, 11 runs (25 atoms): 448 to 1,138 s each on 16 vCPUs (AMD EPYC).", "def2-TZVPD single points in PySCF, in four functionals in SMD water, and in ωB97M-V also in C-PCM and a vacuum, 22 runs (2 to 25 atoms): 11 to 974 s each on 4 vCPUs (AMD EPYC, Intel Xeon).", "search by a learned potential (OrbMol-v2) plus a model of solvation, 4 runs (2 to 10 atoms): 11 to 240 s each on 4 vCPUs (AMD EPYC, Intel Xeon).", "relaxation of the lowest candidates by B3LYP-D4 in C-PCM water, in PySCF, 5 runs (2 to 15 atoms): 12 to 165 s each on 4 vCPUs (AMD EPYC, Intel Xeon).", "vibrations by B3LYP-D4 in C-PCM water, in PySCF, 5 runs (2 to 15 atoms): 7 to 311 s each on 4 vCPUs (AMD EPYC).", "search by a learned potential (OrbMol-v2) plus a model of solvation (15 atoms): 392 s on 16 vCPUs (AMD EPYC)."]}